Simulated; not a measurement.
{"formula": "CaLa2Mg9", "space_group": "R-3m", "property": "plasma frequency and Fermi velocity", "method": {"name": "r²SCAN", "program": "The DFT code and BoltzTraP2 26.3.1", "known_error": "In our tests on 28 metals, its plasma frequencies missed the measured ones by 13% in the median and were mostly too high, most of all in the magnets Fe and FeSn, at 1.7 and 2.6 times the measured."}, "notes": ["BoltzTraP2 interpolated the bands from 1248 irreducible k-points. The sums over the Fermi surface are at 300 K, without spin–orbit coupling. The plasma frequency is Drude's, unscreened. All electrons are taken to have one mean free path λ, which isn't calculated. Correlations that make electrons heavier are left out."], "values": {"plasma_frequency_eV": 3.01, "rms_fermi_velocity_1e5_m_per_s": 3.61, "resistivity_times_mean_free_path_1e-16_ohm_m2": 21.1, "lowest_plasma_frequency_eV": 2.96, "highest_plasma_frequency_eV": 3.04, "resistivity_times_mean_free_path_along_best_axis_1e-16_ohm_m2": 20.6, "resistivity_times_mean_free_path_along_worst_axis_1e-16_ohm_m2": 22.0}, "structure": {"cell": {"a": 6.158, "c": 30.2}, "sites": [["Ca", "3a", 0, 0, 0], ["La", "6c", 0, 0, 0.147], ["Mg", "3b", 0, 0, 0.5], ["Mg", "6c", 0, 0, 0.3343], ["Mg", "18h", 0.1658, 0.8342, 0.2504]], "relaxed_in": "r²SCAN", "starting_structure": "a calculated one from the Alexandria database"}, "ground_state": {"method": "r²SCAN", "program": "dft", "energy_above_hull_meV_per_atom": 54, "magnetic_order": "none"}, "notes_on_the_results": {"notes": ["The plasma frequency is 3.04 eV in the ab plane and 2.96 along c, with a root mean square of 3.01. On their own k-mesh, these sums have 0.73 states per eV and atom at the Fermi level.", "The resistivity times λ is 20.6 × 10⁻¹⁶ Ω m² in the ab plane and 22.0 along c, with a harmonic mean of 21.1."]}, "run_times": {"this_property": ["r²SCAN single point with band energies, 9 runs (12 atoms, 196 k-points): from 10 s (bands at 35 k-points) to 43 s (bands at 1,248 k-points) on 16 vCPUs (AMD EPYC), summing to 2.9 min.", "BoltzTraP2, band interpolation and Boltzmann transport, 5 runs (12 atoms, 7 bands): from 3 s (169 irreducible k-points) to 14 s (1,248 irreducible k-points) on 4 vCPUs, summing to 31 s.", "Together these used 48 vCPU-minutes."]}}